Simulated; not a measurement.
{"formula": "LuSi", "space_group": "Cmcm", "property": "relaxed structure and ground state", "method": {"name": "PBE0", "program": "dft", "in_general": "The crystal is relaxed with density functional theory in a plane-wave PAW code, using PBE0, a hybrid functional with a quarter of exact exchange, with spin. DFT starts from a learned potential's guess (PET-MAD or PET-OMat) where that lies near the starting structure, and from the starting structure too where the guess goes far. A few collinear magnetic orders are tried wherever a moment survives, and the relaxation keeps the starting symmetry unless such an order lowers it. All this is at 0 K, for perfectly ordered crystals, without zero-point energy, spin–orbit coupling, a Hubbard U or long-range dispersion forces. Here r²SCAN relaxes each crystal first and searches its magnetic orders. PBE0 then relaxes it again on a coarser k-mesh, and its energy is corrected to the usual mesh by the change that r²SCAN shows between the two. In HSE06, where we tested it, that leaves an error of about 2 meV per atom in an insulator, and up to 20 in a metal. Where both functionals give a crystal no moments and a gap of over 0.15 eV, and r²SCAN shows that the coarser mesh displaces its structure, that is corrected in the same way."}, "notes": ["PBE0 began from r²SCAN's result, and ran on a coarser k-mesh. Its energy is corrected to the usual mesh by the change that r²SCAN shows between the two, which in a metal leaves it uncertain by 5 to 20 meV per atom."], "values": {"volume_Å3_per_atom": 20.04, "density_g_per_cm3": 8.41, "formation_energy_eV_per_atom": -0.825, "band_gap_eV": 0.0, "magnetic_order": "none"}, "structure": {"cell": {"a": 4.151, "b": 10.278, "c": 3.758}, "sites": [["Lu", "4c", 0, 0.141, 0.25], ["Si", "4c", 0, 0.4214, 0.25]], "relaxed_in": "PBE0", "starting_structure": "a calculated one from the Materials Project", "before_relaxation": {"space_group": "Cmcm", "cell": {"a": 4.155, "b": 10.261, "c": 3.744}, "sites": [["Lu", "4c", 0, 0.1407, 0.25], ["Si", "4c", 0, 0.4216, 0.25]]}}, "notes_on_the_results": {"notes": ["Relaxed LuSi: space group Cmcm, 4 atoms in the primitive cell, 20.04 Å³ per atom, 8.41 g/cm³", "Neighbours: Lu has 7 Si (4 at 2.87, 1 at 2.88 and 2 at 3.07 Å) and 6 Lu (2 at 3.45 and 4 at 3.59 Å). Si has 2 Si at 2.48 Å (99° apart) and 7 Lu (4 at 2.87, 1 at 2.88 and 2 at 3.07 Å).", "Formation energy: −0.825 eV per atom, from hcp Lu (space group P6_3/mmc, ferromagnetic in the lowest state that our search found in PBE0, unlike the real metal) and Si (space group Fd-3m).", "Magnetism: no moments. No lower state with moments came from a search in r²SCAN.", "r²SCAN had relaxed the crystal to 19.83 Å³ per atom.", "Band gap (PBE0): none, so it is a metal."]}, "run_times": {"this_calculation": ["r²SCAN single point, 6 runs (4 atoms): from 5 s (288 k-points) to 16 s (2,560 k-points) on 4 vCPUs (AMD EPYC), summing to 52 s.", "r²SCAN relaxation (4 atoms, 480 k-points, 6 steps): 12 s on 4 vCPUs (AMD EPYC).", "r²SCAN relaxation (4 atoms, 2,646 k-points, 5 steps): 16 s on 16 vCPUs (AMD EPYC).", "PBE0 relaxation (4 atoms, 288 k-points, 5 steps): 4.2 min on 16 vCPUs (Intel Xeon).", "Together these used 77 vCPU-minutes."]}}